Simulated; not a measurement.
{"formula": "Li5Ni3N3", "space_group": "P-62m", "property": "Bader charges", "method": {"name": "r²SCAN, with Bader's analysis of the density", "program": "our DFT code", "known_error": "In our tests on over 100 crystals, our DFT code's and VASP's mean charges of an element differed by 0.01 e in the median, and by about 0.3 e at most, in perchlorates, where our DFT code's match a calculation with all the electrons."}, "notes": ["A Bader charge is not an oxidation state: in a salt it's usually smaller, and in an alloy it also counts how the atoms share the space.", "Our own script averages the atoms' charges, and gives any maximum of the density on a bond between two like atoms of a non-metal or metalloid to those atoms.", "Electrons between the atoms, as in an electride, count as an atom's unless the density has a maximum there."], "values": {"mean_charges_e": {"Li": 0.87, "Ni": 0.17, "N": -1.63}, "mean_basin_volumes_Å3": {"Li": 3.3, "Ni": 19.8, "N": 16.3}}, "structure": {"cell": {"a": 6.48, "c": 3.439}, "sites": [["Li", "2c", "1/3", "2/3", 0], ["Li", "3f", 0.2636, 0, 0], ["Ni", "3g", 0.6335, 0, 0.5], ["N", "3f", 0.6342, 0, 0]], "relaxed_in": "r²SCAN", "starting_structure": "a calculated one from the Materials Project"}, "ground_state": {"method": "r²SCAN", "program": "our DFT code", "energy_above_hull_meV_per_atom": 0, "magnetic_order": "none"}, "run_times": {"this_property": ["Our DFT code, r²SCAN single point with Bader charges (11 atoms, 896 k-points): 19 s on 4 vCPUs (AMD EPYC)."]}}